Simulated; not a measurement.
{"series": "Responses to fields and strains: Hf0.5Zr0.5O2 with n N on anion sites and n F on anion sites, in a cell of 32 formula units, stress-free", "what_changes": "the number n", "about": "These values are gathered from the members' own records, and the series may have further members that aren't given here. A pair of members is compared in the methods that have both. The methods disagree on it if two put it in opposite orders, each by more than any stated margin, and it's otherwise too close to tell if one is within that margin. Signs are counted likewise. A percentage is null where the mean size is within the margin. Agreement between methods doesn't show that they're right.", "quantities": [{"quantity": "the polar phase's mean static permittivity", "methods_and_checks": ["DFT, for one domain at 0 K, from structures that the learned potential PET-MAD proposed. Each functional has its own relaxations. Against measurements, the static permittivity of stress-free cells in r²SCAN+rVV10 had errors of −31 to +145% (8 values) in HfO2 and its alloys and −11 to +27% (6 values) in ZrO2 and its alloys."], "members": [{"member": "n = 0 (Hf16Zr16O64)", "r²SCAN+rVV10": 22.9, "r²SCAN": 23.6, "PBEsol": 24.2, "LDA": 22.7, "HSE06": 22.7}, {"member": "n = 1 (Hf16Zr16O62NF)", "r²SCAN+rVV10": 22.6, "r²SCAN": 23.4, "PBEsol": 24.0, "LDA": 22.5, "HSE06": 22.4}, {"member": "n = 2 (Hf16Zr16O60N2F2)", "r²SCAN+rVV10": 22.5, "r²SCAN": 23.2, "PBEsol": 23.8, "LDA": 22.4, "HSE06": 22.3}], "agreement": {"margin": 0.2, "all methods": {"on_each_member's_sign": {"agree": 3, "disagree": 0}, "on_each_pair's_order": {"agree": 1, "disagree": 0, "too_close_to_tell": 2}}, "r²SCAN against r²SCAN+rVV10": {"on_each_member's_sign": {"agree": 3, "disagree": 0}, "on_each_pair's_order": {"agree": 1, "disagree": 0, "too_close_to_tell": 2}, "mean_difference": 0.733, "mean_absolute_difference_as_percent_of_the_mean_size": 3.2, "mean_absolute_difference_in_changes_between_members_as_percent_of_their_mean_size": 25.0}, "PBEsol against r²SCAN+rVV10": {"on_each_member's_sign": {"agree": 3, "disagree": 0}, "on_each_pair's_order": {"agree": 1, "disagree": 0, "too_close_to_tell": 2}, "mean_difference": 1.33, "mean_absolute_difference_as_percent_of_the_mean_size": 5.9, "mean_absolute_difference_in_changes_between_members_as_percent_of_their_mean_size": 25.0}, "LDA against r²SCAN+rVV10": {"on_each_member's_sign": {"agree": 3, "disagree": 0}, "on_each_pair's_order": {"agree": 1, "disagree": 0, "too_close_to_tell": 2}, "mean_difference": -0.133, "mean_absolute_difference_as_percent_of_the_mean_size": 0.6, "mean_absolute_difference_in_changes_between_members_as_percent_of_their_mean_size": 25.0}, "HSE06 against r²SCAN+rVV10": {"on_each_member's_sign": {"agree": 3, "disagree": 0}, "on_each_pair's_order": {"agree": 2, "disagree": 0, "too_close_to_tell": 1}, "mean_difference": -0.2, "mean_absolute_difference_as_percent_of_the_mean_size": 0.9, "mean_absolute_difference_in_changes_between_members_as_percent_of_their_mean_size": 0.0}}}, {"quantity": "the polar phase's e33, in C/m²", "methods_and_checks": ["DFT, for one domain at 0 K, from structures that the learned potential PET-MAD proposed. Each functional has its own relaxations. Signs are for an axis along the polarisation, as counted from the fluorite structure. This quantity wasn't checked against measurements in HfO2 or ZrO2."], "members": [{"member": "n = 0 (Hf16Zr16O64)", "r²SCAN+rVV10": -1.52, "r²SCAN": -1.37, "PBEsol": -1.44, "LDA": -1.61, "HSE06": -1.35}, {"member": "n = 1 (Hf16Zr16O62NF)", "r²SCAN+rVV10": -1.38, "r²SCAN": -1.24, "PBEsol": -1.3, "LDA": -1.46, "HSE06": -1.22}, {"member": "n = 2 (Hf16Zr16O60N2F2)", "r²SCAN+rVV10": -1.21, "r²SCAN": -1.08, "PBEsol": -1.13, "LDA": -1.28, "HSE06": -1.07}], "agreement": {"margin": 0.015, "all methods": {"on_each_member's_sign": {"agree": 3, "disagree": 0}, "on_each_pair's_order": {"agree": 3, "disagree": 0}}, "r²SCAN against r²SCAN+rVV10": {"on_each_member's_sign": {"agree": 3, "disagree": 0}, "on_each_pair's_order": {"agree": 3, "disagree": 0}, "mean_difference": 0.14, "mean_absolute_difference_as_percent_of_the_mean_size": 10.2, "mean_absolute_difference_in_changes_between_members_as_percent_of_their_mean_size": 6.5}, "PBEsol against r²SCAN+rVV10": {"on_each_member's_sign": {"agree": 3, "disagree": 0}, "on_each_pair's_order": {"agree": 3, "disagree": 0}, "mean_difference": 0.08, "mean_absolute_difference_as_percent_of_the_mean_size": 5.8, "mean_absolute_difference_in_changes_between_members_as_percent_of_their_mean_size": 0.0}, "LDA against r²SCAN+rVV10": {"on_each_member's_sign": {"agree": 3, "disagree": 0}, "on_each_pair's_order": {"agree": 3, "disagree": 0}, "mean_difference": -0.08, "mean_absolute_difference_as_percent_of_the_mean_size": 5.8, "mean_absolute_difference_in_changes_between_members_as_percent_of_their_mean_size": 6.5}, "HSE06 against r²SCAN+rVV10": {"on_each_member's_sign": {"agree": 3, "disagree": 0}, "on_each_pair's_order": {"agree": 3, "disagree": 0}, "mean_difference": 0.157, "mean_absolute_difference_as_percent_of_the_mean_size": 11.4, "mean_absolute_difference_in_changes_between_members_as_percent_of_their_mean_size": 9.7}}}, {"quantity": "the polar phase's d33 with its plane clamped, in pm/V", "methods_and_checks": ["DFT, for one domain at 0 K, from structures that the learned potential PET-MAD proposed. Each functional has its own relaxations. Signs are for an axis along the polarisation, as counted from the fluorite structure. This quantity wasn't checked against measurements in HfO2 or ZrO2."], "members": [{"member": "n = 0 (Hf16Zr16O64)", "r²SCAN+rVV10": -3.88, "r²SCAN": -3.48, "PBEsol": -3.82, "LDA": -4.16, "HSE06": -3.32}, {"member": "n = 1 (Hf16Zr16O62NF)", "r²SCAN+rVV10": -3.47, "r²SCAN": -3.1, "PBEsol": -3.4, "LDA": -3.71, "HSE06": -2.99}, {"member": "n = 2 (Hf16Zr16O60N2F2)", "r²SCAN+rVV10": -3.0, "r²SCAN": -2.68, "PBEsol": -2.92, "LDA": -3.19, "HSE06": -2.59}], "agreement": {"margin": 0.05, "all methods": {"on_each_member's_sign": {"agree": 3, "disagree": 0}, "on_each_pair's_order": {"agree": 3, "disagree": 0}}, "r²SCAN against r²SCAN+rVV10": {"on_each_member's_sign": {"agree": 3, "disagree": 0}, "on_each_pair's_order": {"agree": 3, "disagree": 0}, "mean_difference": 0.363, "mean_absolute_difference_as_percent_of_the_mean_size": 10.5, "mean_absolute_difference_in_changes_between_members_as_percent_of_their_mean_size": 9.1}, "PBEsol against r²SCAN+rVV10": {"on_each_member's_sign": {"agree": 3, "disagree": 0}, "on_each_pair's_order": {"agree": 3, "disagree": 0}, "mean_difference": 0.07, "mean_absolute_difference_as_percent_of_the_mean_size": 2.0, "mean_absolute_difference_in_changes_between_members_as_percent_of_their_mean_size": 2.3}, "LDA against r²SCAN+rVV10": {"on_each_member's_sign": {"agree": 3, "disagree": 0}, "on_each_pair's_order": {"agree": 3, "disagree": 0}, "mean_difference": -0.237, "mean_absolute_difference_as_percent_of_the_mean_size": 6.9, "mean_absolute_difference_in_changes_between_members_as_percent_of_their_mean_size": 10.2}, "HSE06 against r²SCAN+rVV10": {"on_each_member's_sign": {"agree": 3, "disagree": 0}, "on_each_pair's_order": {"agree": 3, "disagree": 0}, "mean_difference": 0.483, "mean_absolute_difference_as_percent_of_the_mean_size": 14.0, "mean_absolute_difference_in_changes_between_members_as_percent_of_their_mean_size": 17.0}}}, {"quantity": "the tetragonal phase's mean static permittivity", "methods_and_checks": ["DFT, for one domain at 0 K, from structures that the learned potential PET-MAD proposed. Each functional has its own relaxations. Against measurements, the static permittivity of stress-free cells in r²SCAN+rVV10 had errors of −31 to +145% (8 values) in HfO2 and its alloys and −11 to +27% (6 values) in ZrO2 and its alloys."], "members": [{"member": "n = 0 (Hf16Zr16O64)", "r²SCAN+rVV10": 60.2, "r²SCAN": 77.3, "PBEsol": 63.4, "LDA": 46.2, "HSE06": 62.9}, {"member": "n = 1 (Hf16Zr16O62NF)", "note": "In r²SCAN and HSE06 the tetragonal cell has distorted with the cell's own period, and only 9 to 50% of the Hf and Zr that could have eight bonds keep them. That can halve its permittivity. The other methods are in a less distorted form.", "r²SCAN+rVV10": 61.6, "r²SCAN": 36.8, "PBEsol": 69.1, "LDA": 47.9, "HSE06": 26.6}, {"member": "n = 2 (Hf16Zr16O60N2F2)", "note": "In every method the tetragonal cell has distorted with the cell's own period, and only 56 to 72% of the Hf and Zr that could have eight bonds keep them. That can halve its permittivity.", "r²SCAN+rVV10": 38.2, "r²SCAN": 39.7, "PBEsol": 43.0, "LDA": 37.0, "HSE06": 38.6}], "agreement": {"margin": 0.5, "all methods": {"on_each_member's_sign": {"agree": 3, "disagree": 0}, "on_each_pair's_order": {"agree": 1, "disagree": 2}}, "r²SCAN against r²SCAN+rVV10": {"on_each_member's_sign": {"agree": 3, "disagree": 0}, "on_each_pair's_order": {"agree": 1, "disagree": 2}, "mean_difference": -2.07, "mean_absolute_difference_as_percent_of_the_mean_size": 27.1, "mean_absolute_difference_in_changes_between_members_as_percent_of_their_mean_size": 179.1}, "PBEsol against r²SCAN+rVV10": {"on_each_member's_sign": {"agree": 3, "disagree": 0}, "on_each_pair's_order": {"agree": 3, "disagree": 0}, "mean_difference": 5.17, "mean_absolute_difference_as_percent_of_the_mean_size": 9.7, "mean_absolute_difference_in_changes_between_members_as_percent_of_their_mean_size": 18.4}, "LDA against r²SCAN+rVV10": {"on_each_member's_sign": {"agree": 3, "disagree": 0}, "on_each_pair's_order": {"agree": 3, "disagree": 0}, "mean_difference": -9.63, "mean_absolute_difference_as_percent_of_the_mean_size": 18.1, "mean_absolute_difference_in_changes_between_members_as_percent_of_their_mean_size": 54.7}, "HSE06 against r²SCAN+rVV10": {"on_each_member's_sign": {"agree": 3, "disagree": 0}, "on_each_pair's_order": {"agree": 1, "disagree": 2}, "mean_difference": -10.6, "mean_absolute_difference_as_percent_of_the_mean_size": 23.8, "mean_absolute_difference_in_changes_between_members_as_percent_of_their_mean_size": 161.1}}}, {"quantity": "the monoclinic phase's mean static permittivity", "methods_and_checks": ["DFT, for one domain at 0 K, from structures that the learned potential PET-MAD proposed. Each functional has its own relaxations. Against measurements, the static permittivity of stress-free cells in r²SCAN+rVV10 had errors of −31 to +145% (8 values) in HfO2 and its alloys and −11 to +27% (6 values) in ZrO2 and its alloys."], "members": [{"member": "n = 0 (Hf16Zr16O64)", "r²SCAN+rVV10": 18.5, "r²SCAN": 18.8, "PBEsol": 19.4, "LDA": 18.5, "HSE06": 18.1}, {"member": "n = 1 (Hf16Zr16O62NF)", "r²SCAN+rVV10": 18.3, "r²SCAN": 18.7, "PBEsol": 19.2, "LDA": 18.3, "HSE06": 18.0}, {"member": "n = 2 (Hf16Zr16O60N2F2)", "r²SCAN+rVV10": 18.2, "r²SCAN": 18.5, "PBEsol": 19.1, "LDA": 18.1, "HSE06": 17.8}], "agreement": {"margin": 0.2, "all methods": {"on_each_member's_sign": {"agree": 3, "disagree": 0}, "on_each_pair's_order": {"agree": 1, "disagree": 0, "too_close_to_tell": 2}}, "r²SCAN against r²SCAN+rVV10": {"on_each_member's_sign": {"agree": 3, "disagree": 0}, "on_each_pair's_order": {"agree": 1, "disagree": 0, "too_close_to_tell": 2}, "mean_difference": 0.333, "mean_absolute_difference_as_percent_of_the_mean_size": 1.8, "mean_absolute_difference_in_changes_between_members_as_percent_of_their_mean_size": 33.3}, "PBEsol against r²SCAN+rVV10": {"on_each_member's_sign": {"agree": 3, "disagree": 0}, "on_each_pair's_order": {"agree": 1, "disagree": 0, "too_close_to_tell": 2}, "mean_difference": 0.9, "mean_absolute_difference_as_percent_of_the_mean_size": 4.9, "mean_absolute_difference_in_changes_between_members_as_percent_of_their_mean_size": 0.0}, "LDA against r²SCAN+rVV10": {"on_each_member's_sign": {"agree": 3, "disagree": 0}, "on_each_pair's_order": {"agree": 1, "disagree": 0, "too_close_to_tell": 2}, "mean_difference": -0.0333, "mean_absolute_difference_as_percent_of_the_mean_size": 0.2, "mean_absolute_difference_in_changes_between_members_as_percent_of_their_mean_size": 33.3}, "HSE06 against r²SCAN+rVV10": {"on_each_member's_sign": {"agree": 3, "disagree": 0}, "on_each_pair's_order": {"agree": 1, "disagree": 0, "too_close_to_tell": 2}, "mean_difference": -0.367, "mean_absolute_difference_as_percent_of_the_mean_size": 2.0, "mean_absolute_difference_in_changes_between_members_as_percent_of_their_mean_size": 33.3}}}]}